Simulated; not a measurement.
{"formula": "C24H32FeN8O4", "space_group": "P-1", "property": "band gap and magnetic moments under pressure", "method": {"name": "r²SCAN+rVV10, from cells of slightly less and more volume with the shape and atoms relaxed, at 0 K", "program": "dft", "known_error": "In our tests of r²SCAN on nine mostly stiff crystals without moments, the gap's dE/d ln V was on average 1.0 eV from the measured one and its dE/dP 7 meV per GPa, though a soft crystal's error per GPa can be many times that, and those tests say nothing of a magnet's slopes."}, "notes": ["The remaining notes are on the crystal's structure and ground state.", "Without a U, the gap in r²SCAN+rVV10 of a compound with moments on an open d shell can be several times too narrow.", "r²SCAN+rVV10 can choose the wrong magnetic order, or give one to a crystal that really has none."], "caution": "The crystal's structure or ground state is in some doubt; see the notes after the results.", "structure": {"cell": {"a": 7.291, "b": 8.616, "c": 11.312, "alpha": 78.6, "beta": 89.53, "gamma": 69.92}, "sites": [["N", "2i", 0.1664, 0.593, 0.4731], ["N", "2i", 0.2022, 0.9897, 0.1311], ["N", "2i", 0.2135, 0.99, 0.8779], ["N", "2i", 0.2809, 0.4724, 1.0187], ["H", "2i", 0.0058, 0.3989, 0.6775], ["H", "2i", 0.0565, 0.2047, 0.6309], ["H", "2i", 0.0166, 0.7903, 0.5503], ["H", "2i", 0.1324, 0.6647, 0.8782], ["H", "2i", 0.1557, 0.716, 0.2908], ["H", "2i", 0.2523, 0.3407, 0.1916], ["H", "2i", 0.2485, 0.3425, 0.4516], ["H", "2i", 0.3183, 0.5222, 0.1874], ["H", "2i", 0.283, 0.2507, 0.9679], ["H", "2i", 0.2478, 0.9205, 0.4082], ["H", "2i", 0.2504, 0.9261, 0.6248], ["H", "2i", 0.2989, 0.4128, 0.8477], ["H", "2i", 0.3771, 0.3769, 0.571], ["H", "2i", 0.4293, 0.4364, 0.4179], ["H", "2i", 0.493, 0.3329, 0.1583], ["H", "2i", 0.5052, 0.2922, 0.9508], ["Fe", "1a", 0, 0, 0], ["C", "2i", 0.06, 0.6808, 0.3576], ["C", "2i", 0.1338, 0.6649, 0.57], ["C", "2i", 0.164, 0.6307, 0.9766], ["C", "2i", 0.3393, 0.4137, 0.1469], ["C", "2i", 0.3141, 0.4279, 0.4787], ["C", "2i", 0.3457, 0.3498, 0.9414], ["C", "2i", 0.3397, 0.9863, 0.1852], ["C", "2i", 0.3435, 1.0019, 0.8202], ["C", "2i", 0.3576, 0.9571, 0.4481], ["C", "2i", 0.3583, 0.9613, 0.5698], ["C", "2i", 0.5015, 0.9867, 0.2479], ["C", "2i", 0.4999, 0.9947, 0.3757], ["O", "2i", 0.0969, 0.7334, 0.0434], ["O", "2i", 0.2193, 0.6029, 0.6706]], "relaxed_in": "r²SCAN+rVV10", "starting_structure": "a measured one from the Crystallography Open Database"}, "values": {"gap_slope_with_pressure_meV_per_GPa": null, "gap_slope_with_log_volume_eV": null, "least_direct_gap_slope_with_log_volume_eV": null, "log_moment_slope_with_log_volume": null, "hydrostatic_bulk_modulus_GPa": null}, "ground_state": {"method": "r²SCAN+rVV10", "program": "dft", "energy_above_hull_meV_per_atom": 206, "band_gap_eV": 1.33, "magnetic_order": "antiferromagnetic"}, "notes_on_the_results": {"notes": ["Under pressure the structure rearranges, with atoms moving by up to 0.12 Å, so the numbers that follow may be far off, and don't count as results. With 2% less and more volume (steps of 0.02 in ln V), and the shape and atoms relaxed, in the same magnetic order, the pressure changes by +0.32 and −0.31 GPa, which is a bulk modulus of 15.8 GPa. Each 1% of volume changes a by 0.13%, b by 0.79% and c by 0.15%, and the angles too. The r²SCAN+rVV10 gap changes by +1 meV when squeezed and by +1 meV when stretched, so dE/d ln V is 0.02 eV and dE/dP is −1.1 meV per GPa. The gap stays direct, so the least direct gap has nearly the same slope. The integral of the spin density's size, which is 0.06 μB per atom, changes by +0.04% when squeezed and by −0.11% when stretched, so d ln m/d ln V is −0.04.", "The remaining notes are on the crystal's structure and ground state.", "The crystal's relaxation moved far from the starting structure."]}, "run_times": {"this_property": ["r²SCAN+rVV10 relaxation in a fixed cell, 11 runs (138 atoms, 36 k-points, spin-polarised): from 3.8 min (5 steps) to 8.7 min (12 steps) on 16 vCPUs (AMD EPYC), summing to 72 min.", "r²SCAN+rVV10 single point with band energies, 3 runs (138 atoms, 36 k-points, spin-polarised): from 2.1 min (bands at 54 k-points) to 2.5 min (bands at 53 k-points) on 16 vCPUs (AMD EPYC), summing to 6.6 min.", "Together these used 21 vCPU-hours."]}}